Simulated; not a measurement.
{"formula": "AgBiNpS4", "space_group": "Imma", "property": "refractive index and optical absorption", "method": {"name": "r²SCAN+rVV10 by independent particles, moved to HSE06's gap, without excitons, local fields, phonons or spin–orbit coupling", "program": "dft", "known_error": "We have no test on magnets, and in our tests on 54 other crystals with direct gaps over 1.2 eV, it missed the refractive index measured below the gap by 3% on average."}, "notes": ["Spin–orbit coupling, which is left out, splits a partly filled f shell, and may change the gap and this spectrum markedly.", "The onsets share the error of HSE06's gap. We have no test on such magnets, and in our tests on four magnetic dioxides of actinides HSE06 missed the measured gap by 0.3 eV on average.", "The remaining notes are on the crystal's structure and ground state.", "A partly filled 5f shell has several states in r²SCAN, and a calculation can end in one that is up to 0.1 eV per atom above the lowest, with another gap and another ranking of the magnetic orders.", "The ground state's moments on neptunium are the spins alone, without the orbital moments that spin–orbit coupling brings. The real moments on neptunium, and their order, may be quite different, or they may vanish.", "r²SCAN puts the filled 5f levels of neptunium too high and the empty ones too low, so the real gap may be much wider than r²SCAN's.", "r²SCAN+rVV10 can choose the wrong magnetic order, or give one to a crystal that really has none."], "caution": "Some of these results are doubtful; see the notes after them.", "values": {"refractive_index_at_long_wavelengths": 2.73, "electronic_permittivity": 7.44, "refractive_index_at_589_nm": 3.06, "refractive_index_at_589_nm_by_polarisation": {"along a": 3.0, "along b": 3.12, "along c": 3.05}, "birefringence_at_long_wavelengths": 0.06, "birefringence_at_589_nm": 0.134, "abbe_number": null, "onset_of_direct_absorption_at_1_per_μm_eV": 2.14, "onset_above_band_gap_eV": 0.51, "onset_of_direct_absorption_at_10_per_μm_eV": 3.16, "direct_absorption_at_589_nm_per_μm": 0.55, "efficiency_of_an_ideal_solar_cell_0.5_μm_thick_by_direct_absorption_percent": 15.8}, "structure": {"cell": {"a": 7.892, "b": 8.054, "c": 11.335}, "sites": [["Ag", "4e", 0, 0.25, 0.626], ["Bi", "4c", 0.25, 0.25, 0.25], ["Np", "4a", 0, 0, 0], ["S", "8h", 0, 0.0024, 0.2358], ["S", "8i", 0.2318, 0.25, 0.0025]], "relaxed_in": "r²SCAN+rVV10", "starting_structure": "a calculated one from the Alexandria database"}, "ground_state": {"method": "r²SCAN+rVV10", "program": "dft", "energy_above_hull_meV_per_atom": 20, "magnetic_order": "antiferromagnetic"}, "notes_on_the_results": {"notes": ["Every transition is moved up by 0.94 eV, which makes the least direct gap 1.71 eV, as in HSE06. The band gap in HSE06 is 1.62 eV, and without phonons nothing is absorbed between the two.", "The transition across r²SCAN+rVV10's least direct gap is forbidden or nearly so: its Kane energy 2|p|²/m is under 0.01 eV. The first transition at that point whose mean Kane energy is 1 eV or more lies 1.97 eV higher.", "Direct absorption that is under 1 per μm, but can still matter in a thick piece, begins at the least direct gap of 1.71 eV.", "Some polarisation reaches 1 per μm at 2.11 eV, and at 2.24 eV all of them do, a spread of 0.13 eV. By axis, it is first reached at 2.17 eV along a, 2.11 eV along b and 2.16 eV along c.", "Up to 9 eV, the mean ε₂, smoothed by 0.1 eV, has a peak of 14 at 5.2 eV.", "Light of 589 nm lies above the direct gap, so the index there is the real part of a complex one, which we haven't tested and which can change fast with the wavelength. The mean index rises by 0.1795 from 656 to 486 nm, for an Abbe number of 11.5, which doesn't count, since the crystal absorbs at or near those wavelengths.", "Sunlight (AM1.5G) offers 24.8 mA/cm² above the band gap of 1.62 eV, of which a film 500 nm thick on a mirror, with no reflection at its front, absorbs 13.2 by direct transitions. With only the radiative loss of a perfect absorber with that gap, a film's efficiency would be 15.8%. That is as uncertain as the absorption near the edge.", "The shift exceeds the gap that it corrects, so the strength of the absorption near the edge is uncertain. Where that absorption is strong, the index is uncertain too, even at long wavelengths. In a magnet one shift for all transitions is crude, and those within an ion's own shell, which colour many such crystals, are missing. With Bi and Np, spin–orbit coupling could lower the edge by anything from almost nothing to about 1.2 eV, and no value from this spectrum is corrected for that. If p, d or f levels of Bi and Np form a band edge, spin–orbit coupling mixes them, which can brighten a weak or forbidden transition, though not one that parity forbids, and can shrink the spread between polarisations. r²SCAN+rVV10 misplaces the f levels of Np, so the transitions from or to them are unreliable.", "The order of its spins splits polarisations that the given structure makes alike, so the spread of the onsets is unsure, and the birefringence may owe something to that order.", "The remaining notes are on the crystal's structure and ground state.", "The ground state's band edges weren't searched for again with spin–orbit coupling, so its gap with that may be too wide."]}, "run_times": {"this_property": ["HSE06 single point with band energies, 2 runs (28 atoms, 15 k-points, bands at 7 k-points, spin-polarised): 21 to 29 min each on 32 vCPUs (Intel Xeon).", "PBEsol+U single point, with its SCF unconverged (28 atoms, 4 k-points, spin-polarised): 3.5 min on 4 vCPUs (Intel Xeon).", "PBEsol+U single point, 2 runs (28 atoms, 4 k-points, spin-polarised): 24 s to 10 min each on 4 vCPUs (Intel Xeon).", "PBEsol+U search for the lowest filling of the orbitals (28 atoms, 4 k-points, spin-polarised, light settings): 7.3 min on 4 vCPUs (Intel Xeon).", "r²SCAN+rVV10 single point with independent-particle optics (28 atoms, 64 k-points, 178 empty bands, k·p interpolation between the k-points, spin-polarised): 96 min on 16 vCPUs (Intel Xeon).", "r²SCAN+rVV10 single point with independent-particle optics (28 atoms, 64 k-points, 1 k-point for the optics, 90 empty bands, spin-polarised): 5.9 min on 32 vCPUs (Intel Xeon).", "r²SCAN+rVV10 single point with independent-particle optics, with its SCF unconverged (28 atoms, 64 k-points, 1 k-point for the optics, 90 empty bands, spin-polarised): 8.1 min on 16 vCPUs (Intel Xeon).", "Together these used 59 vCPU-hours."]}}